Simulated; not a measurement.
{"material": "amorphous SiO₂/largely crystalline HfO₂ with an oxide layer of 50% Sc and 50% Te", "family": "dipole layers between amorphous silica and largely crystalline hafnia", "design": {"dopant": "Sc", "codopant": "Te", "share": 50}, "added_cations_1e14_per_cm2": {"Sc": 3.63, "Te": 3.63}, "method": "Learned potentials made this structure. NEP89 quenched the two films, and PET-MAD relaxed them, and then, with every mass set to 25 u, melted the middle of the stack at 5000 K, held it at 3200 K for 4.5 ps, cooled it to 1400 K in 9 ps and then to 100 K, and relaxed it. r²SCAN at 500 eV (PAW, Γ point, dipole correction) then relaxed it for up to 12 steps, towards 0.12 eV/Å. Atoms tagged 0 stayed where the potentials put them, and those tagged 2 moved as one body. The undoped stacks' and crystalline oxides' values were calculated beforehand in the DFT code, with the same PAW files. A threshold shift is the vacuum step of a blank, which is the same stack with a layer of HfO₂, less this stack's.", "check_against_measurements": "This method missed its check: for six elements, differences between mean shifts were 0.32 V off, where 0.25 was allowed and predicting no change gives 0.44. That supports a large change's direction, and not its size. The other quantities are unchecked. Measured with Sc alone, in other stacks: −0.05 V for a whole film of its oxide, with fixed charge taken out (Adachi et al., ECS Transactions 11(4), 157, 2007). No measured shift was compared for Te.", "limits": "There is no silicon channel, gate metal or fixed charge, and the layer was put at the interface by hand. The potentials have no explicit long-range electrostatics. PET-MAD's energies favour large dipoles more than r²SCAN's do, so it probably exaggerates differences between layers. The slab's free faces can set its gap. The melt's height is fixed by an assumed volume for each oxide, which the added thickness mostly repeats.", "note": "This is one small glass. Its step scatters from glass to glass by 0.6 to 1.2 V, depending on the layer, so only the mean of many is a prediction. A state's shares are as the DFT code divides it among the atoms, and another division would give other shares.", "zero_of_the_shifts": "The blank only adds HfO₂ to HfO₂, which should shift nothing, yet its vacuum step lies 0.26 ± 0.05 V from that of the stack with no layer, for an unknown cause. So the zero of these shifts is unsure by about that much, and those from the blank were mostly more negative than the measured ones.", "threshold_shift_of_all_cells_V": {"mean": -0.511, "standard_error": 0.065, "cells": 126, "mean_from_the_stack_with_no_layer": -0.248}, "r2SCAN": {"vacuum_step_hafnia_less_silica_eV": -1.776, "slab_gap_eV": 3.3, "highest_filled_state_shares": {"O": 0.87, "Si": 0.01, "Hf": 0.03, "Te": 0.08, "Sc": 0.01}, "lowest_empty_state_shares": {"O": 0.45, "Si": 0.01, "Hf": 0.09, "Te": 0.43, "Sc": 0.02}, "threshold_shift_V": 0.359, "largest_force_left_eV_per_angstrom": 0.092, "dopants": {"Sc": {"effective_coordination_number": 4.99, "oxygen_bond_angstrom": 2.094, "share_of_its_oxygens_on_Si": 0.37, "share_of_its_oxygens_on_Hf": 0.63}, "Te": {"effective_coordination_number": 3.53, "oxygen_bond_angstrom": 1.947, "share_of_its_oxygens_on_Si": 0.6, "share_of_its_oxygens_on_Hf": 0.2}}, "Si_O_Si_bridges": 38, "oxygens_on_one_Si": 20, "O_O_bonds": 0}, "structure_from_the_learned_potentials": {"cell_angstrom": [10.5, 10.5, 30.0], "elements": "O O O O O O Si O O O O O Si Si O O Si O O Si O O Si Si O O O Si O Si Si O O O O O Si O O O Si O O Si Si Si O Si Si Si Si Si O O Si Si O O O O O Si O O Si O O O O O O O Hf O Hf Hf O Hf Hf Hf O Hf O O O O O O O Hf Hf O Hf Hf O O O O Hf O O O Hf O O O O Hf O O O O O Hf O O O Hf Hf Hf O Hf O O O Hf Hf O O O O O O O O O O Hf Hf O O O Hf O Te Sc O O Sc Te O O O O Sc O Sc Te O O O O O Te O O", "tags": "1101110100001111010000111111010101100110101000101111100111111001100000012111212122221221212121112122112121121112211121111222212211221222212111221111111111111111111111", "positions_angstrom": [[5.145, 1.666, 10.454], [6.622, 3.813, 16.695], [5.738, 10.232, 6.56], [5.074, 8.24, 14.039], [9.212, 4.151, 20.544], [3.543, 10.144, 10.859], [6.43, 6.566, 7.789], [9.887, 5.867, 11.236], [1.25, 0.537, 7.674], [0.655, 1.933, 5.553], [3.642, 8.702, 6.999], [6.142, 5.999, 9.31], [9.712, 4.494, 17.527], [4.907, 6.526, 10.265], [10.048, 1.375, 9.369], [8.195, 4.245, 13.823], [0.728, 7.141, 8.19], [2.319, 1.791, 9.721], [9.621, 7.134, 5.643], [8.644, 1.46, 8.528], [10.139, 5.967, 7.947], [3.02, 0.403, 5.881], [3.1, 4.907, 12.031], [2.068, 7.572, 13.371], [2.854, 8.918, 12.864], [9.905, 4.281, 15.934], [9.328, 8.553, 10.774], [0.107, 4.646, 12.047], [0.461, 9.756, 5.448], [8.449, 2.897, 12.932], [0.999, 1.764, 8.71], [7.52, 8.588, 12.59], [2.16, 6.698, 7.537], [0.935, 7.367, 9.791], [4.146, 5.21, 10.827], [4.944, 6.432, 7.074], [1.363, 0.512, 6.057], [7.593, 2.29, 9.475], [2.203, 7.45, 14.97], [7.773, 0.113, 8.302], [3.745, 0.914, 9.909], [8.379, 9.39, 6.131], [6.802, 5.547, 19.655], [7.14, 9.61, 7.188], [4.124, 10.233, 6.938], [3.674, 7.267, 7.709], [4.387, 5.408, 18.117], [10.28, 2.947, 6.538], [10.444, 7.41, 11.084], [8.42, 9.56, 11.714], [1.843, 1.454, 15.763], [6.769, 1.621, 10.711], [9.724, 3.264, 11.975], [0.056, 8.493, 7.594], [9.87, 8.713, 6.142], [9.399, 0.008, 17.813], [3.46, 1.513, 15.409], [3.735, 3.744, 12.98], [9.502, 10.474, 12.54], [0.155, 5.079, 13.616], [0.837, 1.249, 14.479], [9.252, 5.818, 6.591], [8.962, 2.128, 7.076], [5.219, 7.597, 11.454], [9.382, 5.074, 14.629], [9.746, 4.379, 5.947], [3.961, 7.389, 9.305], [6.796, 8.162, 7.852], [7.65, 5.815, 6.996], [4.055, 0.388, 8.432], [0.745, 3.134, 7.854], [3.965, 8.818, 16.601], [5.208, 6.648, 23.022], [7.877, 0.257, 18.379], [8.314, 7.72, 16.717], [10.436, 5.934, 20.186], [5.207, 2.764, 24.495], [7.012, 7.674, 20.281], [3.458, 4.06, 24.125], [4.295, 0.533, 16.953], [1.708, 2.764, 24.498], [6.959, 9.311, 24.123], [10.458, 0.281, 22.737], [6.958, 2.81, 22.541], [10.371, 0.386, 19.109], [5.21, 8.016, 24.493], [5.208, 10.456, 24.547], [2.918, 6.282, 12.85], [3.456, 2.809, 22.54], [3.656, 5.649, 19.99], [3.458, 9.31, 24.123], [5.697, 9.385, 20.201], [6.956, 4.06, 24.125], [10.245, 2.429, 20.106], [5.033, 6.992, 20.92], [1.844, 0.055, 16.654], [3.458, 0.282, 22.733], [6.913, 2.462, 19.284], [8.706, 6.646, 23.023], [10.461, 8.061, 22.536], [5.606, 5.666, 13.814], [8.727, 1.47, 20.958], [10.458, 9.308, 24.124], [1.639, 1.892, 20.798], [3.459, 5.533, 22.736], [3.988, 2.1, 18.263], [7.707, 8.902, 15.331], [1.707, 6.646, 23.021], [8.54, 5.648, 17.598], [3.916, 4.734, 15.628], [8.712, 6.728, 20.989], [8.708, 8.015, 24.494], [8.707, 10.457, 24.552], [7.032, 3.868, 20.612], [1.784, 6.131, 20.944], [6.073, 0.953, 16.552], [10.459, 2.808, 22.543], [7.019, 0.444, 20.192], [10.44, 9.316, 20.635], [3.587, 2.471, 20.287], [6.229, 6.78, 16.107], [5.209, 1.397, 23.022], [3.459, 8.059, 22.538], [1.708, 5.206, 24.548], [5.207, 5.206, 24.55], [6.377, 5.511, 17.621], [1.708, 1.396, 23.025], [8.709, 2.765, 24.498], [3.333, 10.05, 18.738], [5.189, 1.323, 20.937], [8.704, 5.206, 24.551], [6.956, 5.532, 22.735], [1.866, 9.526, 20.945], [6.961, 8.061, 22.537], [1.707, 8.014, 24.492], [6.96, 0.284, 22.735], [1.709, 10.456, 24.55], [3.712, 8.879, 20.521], [10.457, 4.06, 24.127], [2.603, 4.008, 19.386], [4.893, 4.07, 20.672], [0.413, 5.151, 18.397], [8.71, 1.398, 23.026], [10.456, 5.532, 22.737], [5.103, 3.958, 14.35], [6.992, 7.489, 14.098], [0.111, 7.796, 19.513], [1.596, 2.762, 16.657], [7.498, 2.104, 17.25], [4.641, 9.243, 12.333], [7.369, 0.109, 10.974], [7.133, 2.503, 12.061], [3.194, 7.555, 19.14], [7.125, 7.751, 18.331], [3.136, 3.756, 17.385], [0.677, 7.7, 12.525], [4.247, 7.002, 15.317], [9.665, 0.232, 14.51], [9.713, 9.015, 17.308], [8.638, 1.804, 14.154], [8.316, 9.365, 20.596], [1.63, 4.422, 11.524], [9.341, 1.008, 16.517], [2.336, 8.81, 17.602], [9.441, 3.026, 18.215], [8.798, 6.537, 14.964]]}, "structure_after_r2SCAN": {"cell_angstrom": [10.5, 10.5, 30.0], "elements": "O O O O O O Si O O O O O Si Si O O Si O O Si O O Si Si O O O Si O Si Si O O O O O Si O O O Si O O Si Si Si O Si Si Si Si Si O O Si Si O O O O O Si O O Si O O O O O O O Hf O Hf Hf O Hf Hf Hf O Hf O O O O O O O Hf Hf O Hf Hf O O O O Hf O O O Hf O O O O Hf O O O O O Hf O O O Hf Hf Hf O Hf O O O Hf Hf O O O O O O O O O O Hf Hf O O O Hf O Te Sc O O Sc Te O O O O Sc O Sc Te O O O O O Te O O", "tags": "1101110100001111010000111111010101100110101000101111100111111001100000012111212122221221212121112122112121121112211121111222212211221222212111221111111111111111111111", "positions_angstrom": [[5.097, 1.702, 10.421], [6.329, 3.802, 16.749], [5.738, 10.232, 6.56], [4.882, 8.242, 14.053], [8.913, 4.127, 20.582], [3.535, 10.132, 10.812], [6.43, 6.566, 7.789], [9.74, 5.893, 11.207], [1.25, 0.537, 7.674], [0.655, 1.933, 5.553], [3.642, 8.702, 6.999], [6.142, 5.999, 9.31], [9.446, 4.491, 17.541], [4.877, 6.493, 10.262], [10.046, 1.375, 9.366], [8.017, 4.285, 13.817], [0.728, 7.141, 8.19], [2.31, 1.8, 9.715], [9.621, 7.134, 5.643], [8.644, 1.46, 8.528], [10.139, 5.967, 7.947], [3.02, 0.403, 5.881], [2.954, 4.913, 11.967], [1.928, 7.586, 13.292], [2.74, 8.896, 12.741], [9.686, 4.314, 15.948], [9.196, 8.572, 10.75], [-0.047, 4.68, 12.038], [0.461, 9.756, 5.448], [8.292, 2.94, 12.928], [0.999, 1.764, 8.71], [7.403, 8.597, 12.611], [2.16, 6.698, 7.537], [0.862, 7.379, 9.798], [4.044, 5.194, 10.787], [4.944, 6.432, 7.074], [1.363, 0.512, 6.057], [7.584, 2.29, 9.47], [2.041, 7.488, 14.887], [7.773, 0.113, 8.302], [3.725, 0.925, 9.892], [8.379, 9.39, 6.131], [6.504, 5.529, 19.689], [7.14, 9.61, 7.188], [4.124, 10.233, 6.938], [3.674, 7.267, 7.709], [4.109, 5.402, 18.136], [10.28, 2.947, 6.538], [10.314, 7.429, 11.048], [8.304, 9.561, 11.722], [1.575, 1.448, 15.842], [6.711, 1.645, 10.687], [9.577, 3.297, 11.987], [0.056, 8.493, 7.594], [9.87, 8.713, 6.142], [9.102, 0.007, 17.846], [3.191, 1.513, 15.488], [3.555, 3.756, 12.948], [9.381, 10.46, 12.576], [-0.023, 5.122, 13.613], [0.6, 1.221, 14.541], [9.252, 5.818, 6.591], [8.962, 2.128, 7.076], [5.153, 7.548, 11.48], [9.201, 5.107, 14.627], [9.746, 4.379, 5.947], [3.961, 7.389, 9.305], [6.796, 8.162, 7.852], [7.65, 5.815, 6.996], [4.055, 0.388, 8.432], [0.745, 3.134, 7.854], [3.687, 8.799, 16.661], [4.905, 6.617, 23.065], [7.591, 0.249, 18.442], [8.043, 7.716, 16.737], [10.131, 5.924, 20.215], [4.904, 2.733, 24.538], [6.715, 7.647, 20.315], [3.154, 4.029, 24.168], [4.042, 0.506, 17.002], [1.405, 2.734, 24.54], [6.656, 9.28, 24.166], [10.155, 0.251, 22.78], [6.654, 2.78, 22.584], [10.072, 0.382, 19.146], [4.907, 7.986, 24.536], [4.904, 10.426, 24.59], [2.759, 6.292, 12.768], [3.152, 2.779, 22.583], [3.356, 5.624, 19.998], [3.154, 9.28, 24.166], [5.408, 9.363, 20.246], [6.652, 4.03, 24.168], [9.945, 2.407, 20.127], [4.724, 6.964, 20.96], [1.564, 0.052, 16.741], [3.154, 0.252, 22.776], [6.628, 2.453, 19.354], [8.402, 6.616, 23.066], [10.158, 8.03, 22.579], [5.4, 5.665, 13.836], [8.449, 1.437, 21.005], [10.155, 9.277, 24.167], [1.334, 1.883, 20.836], [3.156, 5.502, 22.779], [3.742, 2.071, 18.31], [7.434, 8.882, 15.358], [1.404, 6.616, 23.064], [8.269, 5.639, 17.618], [3.668, 4.72, 15.609], [8.405, 6.701, 21.034], [8.405, 7.985, 24.537], [8.404, 10.426, 24.595], [6.73, 3.865, 20.668], [1.479, 6.086, 20.98], [5.807, 0.928, 16.6], [10.155, 2.777, 22.586], [6.728, 0.42, 20.25], [10.14, 9.31, 20.688], [3.289, 2.453, 20.317], [5.987, 6.77, 16.133], [4.906, 1.366, 23.065], [3.156, 8.029, 22.581], [1.404, 5.175, 24.591], [4.904, 5.176, 24.592], [6.104, 5.507, 17.653], [1.404, 1.366, 23.068], [8.406, 2.735, 24.541], [3.057, 10.03, 18.796], [4.878, 1.296, 20.982], [8.401, 5.176, 24.594], [6.653, 5.502, 22.778], [1.574, 9.504, 20.986], [6.658, 8.03, 22.58], [1.404, 7.984, 24.535], [6.657, 0.254, 22.778], [1.405, 10.425, 24.593], [3.427, 8.851, 20.573], [10.153, 4.03, 24.17], [2.332, 3.979, 19.383], [4.586, 4.054, 20.718], [0.128, 5.138, 18.447], [8.406, 1.367, 23.069], [10.152, 5.502, 22.78], [4.871, 3.972, 14.347], [6.792, 7.475, 14.081], [-0.199, 7.791, 19.567], [1.323, 2.756, 16.728], [7.213, 2.102, 17.318], [4.539, 9.22, 12.301], [7.279, 0.131, 10.985], [7.005, 2.553, 12.028], [2.887, 7.539, 19.188], [6.859, 7.736, 18.373], [2.919, 3.718, 17.39], [0.519, 7.73, 12.493], [4.031, 7.023, 15.323], [9.426, 0.245, 14.525], [9.429, 9.019, 17.344], [8.446, 1.825, 14.129], [8.017, 9.344, 20.655], [1.468, 4.438, 11.488], [9.031, 1.012, 16.559], [2.064, 8.811, 17.657], [9.142, 3.035, 18.236], [8.595, 6.556, 14.984]]}, "run_times": ["melt and quench of 2 cells with the learned potential PET-MAD, 64 runs (166 atoms): 2,055 to 4,814 s each on 4 vCPUs (AMD EPYC, Intel Xeon).", "r²SCAN relaxation, 128 runs (166 atoms): 116 to 928 s each on 16 vCPUs (AMD EPYC, Intel Xeon).", "HSE06 single point, 4 runs (166 atoms): 445 to 542 s each on 16 vCPUs (AMD EPYC)."]}